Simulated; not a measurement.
{"formula": "Rb3NaRu2O8", "space_group": "P-3m1", "property": "magnetic ground state among collinear orders", "method": {"name": "r²SCAN", "program": "dft", "known_error": "On insulators without a U in our tests, it told rightly whether a magnet has a net moment or is an antiferromagnet in 124 of 135, missed measured ordered moments by 0.4 μB on average, and gave an order to 9 of 22 that really have none. Its competing phases and elements may have used one too. Put on one zero, their energies agreed within 0.13 meV per atom in nine of ten, but about one magnetic run in fifty ended in another state."}, "notes": ["The moments are spins alone, and a site's is that within a sphere whose radius is about 0.4 of its atom's shortest bond. That holds only a third to three quarters of a 4d or 5d ion's spin.", "A label such as O1 counts that element's sites, in the structure's order."], "caution": "Some of these results are doubtful; see the notes after them.", "structure": {"cell": {"a": 6.053, "c": 7.913}, "sites": [["Rb", "1a", 0, 0, 0], ["Rb", "2d", "1/3", "2/3", 0.3469], ["Na", "1b", 0, 0, 0.5], ["Ru", "2d", "1/3", "2/3", 0.7821], ["O", "2d", "1/3", "2/3", 1.0025], ["O", "6i", 0.1771, 0.8229, 0.6935]], "relaxed_in": "r²SCAN", "starting_structure": "a calculated one from the Materials Project"}, "values": {"magnetic_order": "antiferromagnetic", "kind_of_order_is_decided_in_this_method": true, "net_moment_μB_per_formula_unit": 0.0, "site_moments_μB": {"Ru": [0.78, -0.78], "O1": [0.15, -0.15], "O2": [0.18, -0.18]}, "list_of_orders": [{"order": "the ground state's order (spins opposed in 2/3 of the Ru–Ru pairs at 4.91 Å and 2/3 at 5.67 Å)", "energy_meV_per_magnetic_atom": -5.2}, {"order": "spins opposed in 1/3 of the Ru–Ru pairs at 4.91 Å and 2/3 at 5.67 Å", "energy_meV_per_magnetic_atom": -5.1}, {"order": "spins opposed in 2/3 of the Ru–Ru pairs at 4.91 Å and 1/3 at 5.67 Å", "energy_meV_per_magnetic_atom": -4.6}, {"order": "spins opposed in 1/3 of the Ru–Ru pairs at 4.91 Å and 1/3 at 5.67 Å", "energy_meV_per_magnetic_atom": -4.3}, {"order": "spins opposed in all of the Ru–Ru pairs at 4.91 Å and all at 5.67 Å", "energy_meV_per_magnetic_atom": -2.7}, {"order": "parallel spins", "energy_meV_per_magnetic_atom": 0}]}, "ground_state": {"method": "r²SCAN", "program": "dft", "energy_above_hull_meV_per_atom": 1}, "notes_on_the_results": {"notes": ["By their coarse meshes of k-points, the list's energies can be several meV off.", "Spins are opposed in 2/3 of the Ru–Ru pairs at 4.91 Å and in 2/3 at 5.67 Å. The spins form alternating (110) layers, 3.0 Å apart.", "This is the lowest state found from nine collinear starts. The list's distances and energies, per Ru, are from rougher runs with fewer k-points, on the structure relaxed from parallel spins. With the full k-points, and relaxed only where that promised a gain, this state lies 5.1 meV per Ru below parallel spins. Relaxing this order promised next to no gain, so its structure is the one to which the parallel start relaxed. The list leaves out further states, from −2.1 up.", "Without a U, the gap in r²SCAN of a compound with moments on an open d shell can be several times too narrow.", "The ground state leaves out spin–orbit coupling, which is strong on Ru, and can change or remove the moments, and with them the order and any gap."]}}